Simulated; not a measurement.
{"series": "La on Zn in ZnO", "what_changes": "the dopant's concentration, and with it the shape of its ordered array", "about": "These values are gathered from the members' own records, and the series may have further members that aren't given here. A pair of members is compared in the methods that have both. The methods disagree on it if two put it in opposite orders, each by more than any stated margin, and it's otherwise too close to tell if one is within that margin. Signs are counted likewise. A percentage is null where the mean size is within the margin. Agreement between methods doesn't show that they're right.", "quantities": [{"quantity": "free electrons for each dopant, with holes negative", "methods_and_checks": ["Plane-wave PAW calculations in VASP 6.6.1 (our patched build) of ordered supercells with the undoped lattice, on r²SCAN's structures (with rVV10 in a layered host), with no spin–orbit coupling. Our own script unfolds their bands onto the host's."], "members": [{"member": "1.39% of the Zn sites (5.9×10²⁰ cm⁻³)", "r²SCAN": 1.0, "TASK": 1.0, "LAK": 1.0}, {"member": "2.78% of the Zn sites (1.2×10²¹ cm⁻³)", "HSE06": 1.0, "r²SCAN": 1.0, "TASK": 1.0, "LAK": 1.0}, {"member": "6.25% of the Zn sites (2.6×10²¹ cm⁻³)", "note": "In HSE06, r²SCAN, TASK and LAK its effect on the Fermi level is uncertain.", "HSE06": 1.0, "r²SCAN": 1.0, "TASK": 1.0, "LAK": 1.0}], "agreement": {"margin": 0.15, "all methods": {"on_each_member's_sign": {"agree": 3, "disagree": 0}, "on_each_pair's_order": {"agree": 0, "disagree": 0, "too_close_to_tell": 3}}, "TASK against r²SCAN": {"on_each_member's_sign": {"agree": 3, "disagree": 0}, "on_each_pair's_order": {"agree": 0, "disagree": 0, "too_close_to_tell": 3}, "mean_difference": 0.0, "mean_absolute_difference_as_percent_of_the_mean_size": 0.0, "mean_absolute_difference_in_changes_between_members_as_percent_of_their_mean_size": null}, "LAK against r²SCAN": {"on_each_member's_sign": {"agree": 3, "disagree": 0}, "on_each_pair's_order": {"agree": 0, "disagree": 0, "too_close_to_tell": 3}, "mean_difference": 0.0, "mean_absolute_difference_as_percent_of_the_mean_size": 0.0, "mean_absolute_difference_in_changes_between_members_as_percent_of_their_mean_size": null}, "HSE06 against r²SCAN": {"on_each_member's_sign": {"agree": 2, "disagree": 0}, "on_each_pair's_order": {"agree": 0, "disagree": 0, "too_close_to_tell": 1}, "mean_difference": 0.0, "mean_absolute_difference_as_percent_of_the_mean_size": 0.0, "mean_absolute_difference_in_changes_between_members_as_percent_of_their_mean_size": null}}}, {"quantity": "the change in the gap between the host's band edges, at the undoped lattice, in eV", "methods_and_checks": ["Plane-wave PAW calculations in VASP 6.6.1 (our patched build) of ordered supercells with the undoped lattice, on r²SCAN's structures (with rVV10 in a layered host), with no spin–orbit coupling. Our own script unfolds their bands onto the host's. None of these functionals has the carriers' dynamical screening, which narrows a real doped crystal's gap, and only the hybrid has part of their exchange. The gap's narrowing by carriers missed our check: for Si in β-Ga₂O₃ and Zn in GaAs, HSE06 gave only about 12% of that inferred from measurements, and the meta-GGAs about 5%. For 11 isovalent dopants in tetrahedral hosts and In₂O₃, HSE06's change of gap, with the lattice free, always had the measured sign, and a median error of 0.02 eV, or 18% (15 to 34% in the meta-GGAs). It missed our check on the differences between one host's dopants. The array's shape matters. For 147 dopants in two shapes of cell, scaled to one concentration, r²SCAN's change of gap differed by a median of 0.012 eV (28% of it), and for one in ten by over 0.04 eV, or more than its own size. The edges are the host's own, at Γ and at Γ, and each is the mean of any states that the dopant splits, at one k-point of the cell. Its own states, a split-off one or another valley may lie further into the gap."], "members": [{"member": "1.39% of the Zn sites (5.9×10²⁰ cm⁻³)", "r²SCAN": 0.032, "TASK": 0.01, "LAK": 0.041}, {"member": "2.78% of the Zn sites (1.2×10²¹ cm⁻³)", "HSE06": -0.061, "r²SCAN": 0.057, "TASK": 0.01, "LAK": 0.071}, {"member": "6.25% of the Zn sites (2.6×10²¹ cm⁻³)", "note": "In HSE06, r²SCAN, TASK and LAK its effect on the Fermi level is uncertain.", "HSE06": -0.21, "r²SCAN": 0.022, "TASK": -0.084, "LAK": 0.044}], "agreement": {"margin": 0.01, "all methods": {"on_each_member's_sign": {"agree": 0, "disagree": 2, "too_close_to_tell": 1}, "on_each_pair's_order": {"agree": 1, "disagree": 0, "too_close_to_tell": 2}}, "TASK against r²SCAN": {"on_each_member's_sign": {"agree": 0, "disagree": 1, "too_close_to_tell": 2}, "on_each_pair's_order": {"agree": 1, "disagree": 0, "too_close_to_tell": 2}, "mean_difference": -0.0583, "mean_absolute_difference_as_percent_of_the_mean_size": 157.7, "mean_absolute_difference_in_changes_between_members_as_percent_of_their_mean_size": 240.0}, "LAK against r²SCAN": {"on_each_member's_sign": {"agree": 3, "disagree": 0}, "on_each_pair's_order": {"agree": 2, "disagree": 0, "too_close_to_tell": 1}, "mean_difference": 0.015, "mean_absolute_difference_as_percent_of_the_mean_size": 40.5, "mean_absolute_difference_in_changes_between_members_as_percent_of_their_mean_size": 37.1}, "HSE06 against r²SCAN": {"on_each_member's_sign": {"agree": 0, "disagree": 2}, "on_each_pair's_order": {"agree": 1, "disagree": 0}, "mean_difference": -0.175, "mean_absolute_difference_as_percent_of_the_mean_size": 443.0, "mean_absolute_difference_in_changes_between_members_as_percent_of_their_mean_size": 325.7}}}, {"quantity": "the change in the gap once the lattice is free, in eV", "methods_and_checks": ["Plane-wave PAW calculations in VASP 6.6.1 (our patched build) of ordered supercells with the undoped lattice, on r²SCAN's structures (with rVV10 in a layered host), with no spin–orbit coupling. Our own script unfolds their bands onto the host's. None of these functionals has the carriers' dynamical screening, which narrows a real doped crystal's gap, and only the hybrid has part of their exchange. The gap's narrowing by carriers missed our check: for Si in β-Ga₂O₃ and Zn in GaAs, HSE06 gave only about 12% of that inferred from measurements, and the meta-GGAs about 5%. For 11 isovalent dopants in tetrahedral hosts and In₂O₃, HSE06's change of gap, with the lattice free, always had the measured sign, and a median error of 0.02 eV, or 18% (15 to 34% in the meta-GGAs). It missed our check on the differences between one host's dopants. The array's shape matters. For 147 dopants in two shapes of cell, scaled to one concentration, r²SCAN's change of gap differed by a median of 0.012 eV (28% of it), and for one in ten by over 0.04 eV, or more than its own size. The edges are the host's own, at Γ and at Γ, and each is the mean of any states that the dopant splits, at one k-point of the cell. Its own states, a split-off one or another valley may lie further into the gap. To that is added the undoped host's change of gap, in r²SCAN, under the strain that would free the doped cell."], "members": [{"member": "1.39% of the Zn sites (5.9×10²⁰ cm⁻³)", "r²SCAN": 0.018, "TASK": -0.004, "LAK": 0.026}, {"member": "2.78% of the Zn sites (1.2×10²¹ cm⁻³)", "HSE06": -0.089, "r²SCAN": 0.029, "TASK": -0.018, "LAK": 0.043}, {"member": "6.25% of the Zn sites (2.6×10²¹ cm⁻³)", "note": "In HSE06, r²SCAN, TASK and LAK its effect on the Fermi level is uncertain.", "HSE06": -0.277, "r²SCAN": -0.046, "TASK": -0.152, "LAK": -0.024}], "agreement": {"margin": 0.01, "all methods": {"on_each_member's_sign": {"agree": 1, "disagree": 1, "too_close_to_tell": 1}, "on_each_pair's_order": {"agree": 2, "disagree": 1}}, "TASK against r²SCAN": {"on_each_member's_sign": {"agree": 1, "disagree": 1, "too_close_to_tell": 1}, "on_each_pair's_order": {"agree": 2, "disagree": 1}, "mean_difference": -0.0583, "mean_absolute_difference_as_percent_of_the_mean_size": 188.2, "mean_absolute_difference_in_changes_between_members_as_percent_of_their_mean_size": 112.0}, "LAK against r²SCAN": {"on_each_member's_sign": {"agree": 3, "disagree": 0}, "on_each_pair's_order": {"agree": 3, "disagree": 0}, "mean_difference": 0.0147, "mean_absolute_difference_as_percent_of_the_mean_size": 47.3, "mean_absolute_difference_in_changes_between_members_as_percent_of_their_mean_size": 18.7}, "HSE06 against r²SCAN": {"on_each_member's_sign": {"agree": 1, "disagree": 1}, "on_each_pair's_order": {"agree": 1, "disagree": 0}, "mean_difference": -0.175, "mean_absolute_difference_as_percent_of_the_mean_size": 465.3, "mean_absolute_difference_in_changes_between_members_as_percent_of_their_mean_size": 150.7}}}, {"quantity": "the Fermi level's depth into the conduction band, in eV", "methods_and_checks": ["Plane-wave PAW calculations in VASP 6.6.1 (our patched build) of ordered supercells with the undoped lattice, on r²SCAN's structures (with rVV10 in a layered host), with no spin–orbit coupling. Our own script unfolds their bands onto the host's. The rise of the absorption edge, or of the Fermi level over the valence edge, missed our check: for 10 donors in oxides and GaN, HSE06's was always above the measured one, by a median of 0.24 eV, or 82%, and the meta-GGAs' by 0.23 to 0.29 eV. It had the right order in 39 of the 41 pairs of one lab's samples that differ by over 0.05 eV. Between two shapes of cell, for 120 donors and acceptors in r²SCAN, the dopant's effect on the Fermi level differed by a median of 0.006 eV (2% of its depth), and for one in ten by over 0.04 eV (9%). Its effect on the mass differed by under 4% of the mass for nine in ten."], "members": [{"member": "1.39% of the Zn sites (5.9×10²⁰ cm⁻³)", "r²SCAN": 0.852, "TASK": 0.777, "LAK": 0.817}, {"member": "2.78% of the Zn sites (1.2×10²¹ cm⁻³)", "HSE06": 1.181, "r²SCAN": 1.179, "TASK": 1.112, "LAK": 1.144}, {"member": "6.25% of the Zn sites (2.6×10²¹ cm⁻³)", "note": "In HSE06, r²SCAN, TASK and LAK its effect on the Fermi level is uncertain.", "HSE06": 1.774, "r²SCAN": 1.687, "TASK": 1.648, "LAK": 1.651}], "agreement": {"margin": 0.03, "all methods": {"on_each_member's_sign": {"agree": 3, "disagree": 0}, "on_each_pair's_order": {"agree": 3, "disagree": 0}}, "TASK against r²SCAN": {"on_each_member's_sign": {"agree": 3, "disagree": 0}, "on_each_pair's_order": {"agree": 3, "disagree": 0}, "mean_difference": -0.0603, "mean_absolute_difference_as_percent_of_the_mean_size": 4.9, "mean_absolute_difference_in_changes_between_members_as_percent_of_their_mean_size": 4.3}, "LAK against r²SCAN": {"on_each_member's_sign": {"agree": 3, "disagree": 0}, "on_each_pair's_order": {"agree": 3, "disagree": 0}, "mean_difference": -0.0353, "mean_absolute_difference_as_percent_of_the_mean_size": 2.9, "mean_absolute_difference_in_changes_between_members_as_percent_of_their_mean_size": 0.1}, "HSE06 against r²SCAN": {"on_each_member's_sign": {"agree": 2, "disagree": 0}, "on_each_pair's_order": {"agree": 1, "disagree": 0}, "mean_difference": 0.0445, "mean_absolute_difference_as_percent_of_the_mean_size": 3.1, "mean_absolute_difference_in_changes_between_members_as_percent_of_their_mean_size": 16.7}}}, {"quantity": "the electrons' optical mass, in free electron masses", "methods_and_checks": ["Plane-wave PAW calculations in VASP 6.6.1 (our patched build) of ordered supercells with the undoped lattice, on r²SCAN's structures (with rVV10 in a layered host), with no spin–orbit coupling. Our own script unfolds their bands onto the host's. The masses missed our check against measured plasma energies: for 10 pairs of host and dopant, HSE06's median error was 32%, and the meta-GGAs' 19 to 34%. In HSE06, Mo in In₂O₃ got no mass, and counts as a miss. P in Ge was within 1%, Sn in In₂O₃ about 10% too light, C in GaAs 45% too heavy, and Nb in SrTiO₃ 65% too light. Two labs' masses for Al in ZnO themselves differ by a factor of 1.8. Between two shapes of cell, for 120 donors and acceptors in r²SCAN, the dopant's effect on the Fermi level differed by a median of 0.006 eV (2% of its depth), and for one in ten by over 0.04 eV (9%). Its effect on the mass differed by under 4% of the mass for nine in ten."], "members": [{"member": "1.39% of the Zn sites (5.9×10²⁰ cm⁻³)", "r²SCAN": 0.398, "TASK": 0.4, "LAK": 0.402}, {"member": "2.78% of the Zn sites (1.2×10²¹ cm⁻³)", "HSE06": 0.44, "r²SCAN": 0.473, "TASK": 0.462, "LAK": 0.473}, {"member": "6.25% of the Zn sites (2.6×10²¹ cm⁻³)", "note": "In HSE06, r²SCAN, TASK and LAK its effect on the Fermi level is uncertain.", "HSE06": 0.532, "r²SCAN": 0.588, "TASK": 0.563, "LAK": 0.585}], "agreement": {"margin": 0.04, "all methods": {"on_each_member's_sign": {"agree": 3, "disagree": 0}, "on_each_pair's_order": {"agree": 3, "disagree": 0}}, "TASK against r²SCAN": {"on_each_member's_sign": {"agree": 3, "disagree": 0}, "on_each_pair's_order": {"agree": 3, "disagree": 0}, "mean_difference": -0.0113, "mean_absolute_difference_as_percent_of_the_mean_size": 2.6, "mean_absolute_difference_in_changes_between_members_as_percent_of_their_mean_size": 14.2}, "LAK against r²SCAN": {"on_each_member's_sign": {"agree": 3, "disagree": 0}, "on_each_pair's_order": {"agree": 3, "disagree": 0}, "mean_difference": 0.000333, "mean_absolute_difference_as_percent_of_the_mean_size": 0.5, "mean_absolute_difference_in_changes_between_members_as_percent_of_their_mean_size": 3.7}, "HSE06 against r²SCAN": {"on_each_member's_sign": {"agree": 2, "disagree": 0}, "on_each_pair's_order": {"agree": 1, "disagree": 0}, "mean_difference": -0.0445, "mean_absolute_difference_as_percent_of_the_mean_size": 8.4, "mean_absolute_difference_in_changes_between_members_as_percent_of_their_mean_size": 20.0}}}, {"quantity": "the electrons' optical mass over that of the undoped host's rigid bands with as many, less one, in %", "methods_and_checks": ["Plane-wave PAW calculations in VASP 6.6.1 (our patched build) of ordered supercells with the undoped lattice, on r²SCAN's structures (with rVV10 in a layered host), with no spin–orbit coupling. Our own script unfolds their bands onto the host's. Between two shapes of cell, for 120 donors and acceptors in r²SCAN, the dopant's effect on the Fermi level differed by a median of 0.006 eV (2% of its depth), and for one in ten by over 0.04 eV (9%). Its effect on the mass differed by under 4% of the mass for nine in ten."], "members": [{"member": "1.39% of the Zn sites (5.9×10²⁰ cm⁻³)", "r²SCAN": 1.0, "TASK": 1.0, "LAK": 1.0}, {"member": "2.78% of the Zn sites (1.2×10²¹ cm⁻³)", "HSE06": -2.0, "r²SCAN": 1.0, "TASK": 1.0, "LAK": 1.0}, {"member": "6.25% of the Zn sites (2.6×10²¹ cm⁻³)", "note": "In HSE06, r²SCAN, TASK and LAK its effect on the Fermi level is uncertain.", "HSE06": -3.0, "r²SCAN": 1.0, "TASK": 1.0, "LAK": 1.0}], "agreement": {"margin": 8.0, "all methods": {"on_each_member's_sign": {"agree": 0, "disagree": 0, "too_close_to_tell": 3}, "on_each_pair's_order": {"agree": 0, "disagree": 0, "too_close_to_tell": 3}}, "TASK against r²SCAN": {"on_each_member's_sign": {"agree": 0, "disagree": 0, "too_close_to_tell": 3}, "on_each_pair's_order": {"agree": 0, "disagree": 0, "too_close_to_tell": 3}, "mean_difference": 0.0, "mean_absolute_difference_as_percent_of_the_mean_size": null, "mean_absolute_difference_in_changes_between_members_as_percent_of_their_mean_size": null}, "LAK against r²SCAN": {"on_each_member's_sign": {"agree": 0, "disagree": 0, "too_close_to_tell": 3}, "on_each_pair's_order": {"agree": 0, "disagree": 0, "too_close_to_tell": 3}, "mean_difference": 0.0, "mean_absolute_difference_as_percent_of_the_mean_size": null, "mean_absolute_difference_in_changes_between_members_as_percent_of_their_mean_size": null}, "HSE06 against r²SCAN": {"on_each_member's_sign": {"agree": 0, "disagree": 0, "too_close_to_tell": 2}, "on_each_pair's_order": {"agree": 0, "disagree": 0, "too_close_to_tell": 1}, "mean_difference": -3.5, "mean_absolute_difference_as_percent_of_the_mean_size": null, "mean_absolute_difference_in_changes_between_members_as_percent_of_their_mean_size": null}}}, {"quantity": "the rise of the vertical absorption edge with electrons, at the undoped lattice, in eV", "methods_and_checks": ["Plane-wave PAW calculations in VASP 6.6.1 (our patched build) of ordered supercells with the undoped lattice, on r²SCAN's structures (with rVV10 in a layered host), with no spin–orbit coupling. Our own script unfolds their bands onto the host's. None of these functionals has the carriers' dynamical screening, which narrows a real doped crystal's gap, and only the hybrid has part of their exchange. The rise of the absorption edge, or of the Fermi level over the valence edge, missed our check: for 10 donors in oxides and GaN, HSE06's was always above the measured one, by a median of 0.24 eV, or 82%, and the meta-GGAs' by 0.23 to 0.29 eV. It had the right order in 39 of the 41 pairs of one lab's samples that differ by over 0.05 eV."], "members": [{"member": "1.39% of the Zn sites (5.9×10²⁰ cm⁻³)", "r²SCAN": 0.971, "TASK": 0.876, "LAK": 0.944}, {"member": "2.78% of the Zn sites (1.2×10²¹ cm⁻³)", "HSE06": 1.261, "r²SCAN": 1.37, "TASK": 1.26, "LAK": 1.348}, {"member": "6.25% of the Zn sites (2.6×10²¹ cm⁻³)", "note": "In HSE06, r²SCAN, TASK and LAK its effect on the Fermi level is uncertain.", "HSE06": 1.799, "r²SCAN": 1.934, "TASK": 1.795, "LAK": 1.919}], "agreement": {"margin": 0.03, "all methods": {"on_each_member's_sign": {"agree": 3, "disagree": 0}, "on_each_pair's_order": {"agree": 3, "disagree": 0}}, "TASK against r²SCAN": {"on_each_member's_sign": {"agree": 3, "disagree": 0}, "on_each_pair's_order": {"agree": 3, "disagree": 0}, "mean_difference": -0.115, "mean_absolute_difference_as_percent_of_the_mean_size": 8.0, "mean_absolute_difference_in_changes_between_members_as_percent_of_their_mean_size": 4.6}, "LAK against r²SCAN": {"on_each_member's_sign": {"agree": 3, "disagree": 0}, "on_each_pair's_order": {"agree": 3, "disagree": 0}, "mean_difference": -0.0213, "mean_absolute_difference_as_percent_of_the_mean_size": 1.5, "mean_absolute_difference_in_changes_between_members_as_percent_of_their_mean_size": 1.2}, "HSE06 against r²SCAN": {"on_each_member's_sign": {"agree": 2, "disagree": 0}, "on_each_pair's_order": {"agree": 1, "disagree": 0}, "mean_difference": -0.122, "mean_absolute_difference_as_percent_of_the_mean_size": 7.4, "mean_absolute_difference_in_changes_between_members_as_percent_of_their_mean_size": 4.6}}}, {"quantity": "the lattice's mean linear strain over the dopants' density, in Å³", "methods_and_checks": ["r²SCAN in VASP 6.6.1 (our patched build): the stress of an ordered supercell, relaxed at the undoped lattice, over the host's stiffness. Against measured lattices, for 17 dopants in Si, Ge, diamond, GaAs, GaSb and two oxides, the median error in the strain over the dopants' density was 0.25 Å³, or 9%, with every sign right, which passed our check. In those oxides, Nb's in SrTiO₃ was 1% too large, and Sn's in In₂O₃ 37% too small. It has no layered host."], "members": [{"member": "1.39% of the Zn sites (5.9×10²⁰ cm⁻³)", "r²SCAN": 5.72}, {"member": "2.78% of the Zn sites (1.2×10²¹ cm⁻³)", "r²SCAN": 5.85}, {"member": "6.25% of the Zn sites (2.6×10²¹ cm⁻³)", "note": "In HSE06, r²SCAN, TASK and LAK its effect on the Fermi level is uncertain.", "r²SCAN": 6.11}]}]}